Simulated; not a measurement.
{"step": "Ru(C2H5)Cp(CO)2* → Ru(C2H5)(CO)2* + (Cp)*", "covered_by": "O*, 8 in the cell, or 5.0 a nm²", "abbreviations": {"Cp": "cyclopentadienyl, C5H5"}, "face": "Ru(0001)", "about": "Part of a network of reactions for the thermal atomic layer deposition of Ru on itself. The slab was cut from the crystal at rev-vdW-DF2's lattice (a = 2.711, c = 4.276 Å), and is 6.4 Å thick, with its lowest 50% of atoms held. In rev-vdW-DF2's tests of this slab with Cl, CO and an adatom, a finer k-mesh than the energies' moved an energy of adsorption by up to 0.01 eV (0.5%), a wider cell (where the site was the same) by 0.01 eV (0.6%), and more held layers by 0.07 eV (3.3%), where the percentages are of those energies' mean size.", "method": "Plane-wave PAW DFT in our DFT code. rev-vdW-DF2 made the structures and vibrations, from starts that learned potentials proposed, and r²SCAN+rVV10, optB88-vdW and RPBE are single points on those structures. optB88-vdW is close kin to rev-vdW-DF2, so their agreement shows little. RPBE has no dispersion, so it binds large fragments too weakly, to the slab and to each other. A star marks what is adsorbed. Energies are electronic, with no zero-point energy unless they say so. PET-MAD ran with D3 dispersion. The slab is Ru100, with its lowest 50 atoms held, in a cell of 1.59 nm² by 25 Å, with a dipole correction. Its k-mesh is 2×2 shifted for structures and 3×3 shifted for energies, which are extrapolated from a Gaussian smearing of 0.2 eV. Each energy had a search for lower electronic states. rev-vdW-DF2's also tested for a magnet, and the other methods have spin only where it found one. In a bond or a structure the slab's atoms are marked (s) and the layer's (l), and z is from the slab's highest atom under the layer alone. Atoms count as bonded within 1.22 times the sum of their covalent radii plus 0.1 Å, and hollows of different stacking aren't told apart. Wavenumbers are with the slab held still, so by the reduced mass the stretch of a bond to one of its atoms is too low, by up to about half where that atom is much the lighter. The layer is held still too, so the stretch of a heavy atom's bond to one of its light atoms can be several times too low. The layer's copies are spectators, and whatever the equation names is added to them. Every structure has that same count, which stay whole on the slab but are arranged anew, and its energy is taken against the layer alone, as its own search arranged it, which needn't be the lowest way. What is added can squeeze the spectators into the rest of a small cell, which can cost more than on a wide face at this coverage. Only a metal atom that is added, bare or in a complex, may bond to spectators, and not if one of its ligands is their like. Any other bond to one counts as another species, and so as another step. Whether such a layer would form, or last at a process's temperature, isn't tested here. Each reactant and product is at its lowest found, in a cell of its own with the whole layer. But Ru(C2H5)Cp(CO)2* was sought by landing the free molecule, so a lower form may lie behind a barrier. A path may pass through such a form, and the values still count from the given one.", "the_layer_alone_in_rev-vdW-DF2": {"copies_by_their_bonds": {"O to 3 Ru": 8}}, "search": "The learned potential PET-MAD began 64 scans, tried tops in 192 further arrangements of the spectators, and refined the lowest. DFT tried 3 of its lowest paths, and a lower one may exist. Moves between sites, of the spectators too, are taken to be faster than the step.", "known_errors": ["Against 15 barriers of small molecules on Ru, Rh, Ir and NiAl, derived from measurements (three are those of functionals that match molecular beams, one of them RPBE), the mean absolute error was 0.41 eV (46% of the mean size) in rev-vdW-DF2, 0.50 (55%) in r²SCAN+rVV10, 0.35 (39%) in optB88-vdW and 0.16 (18%) in RPBE. On average rev-vdW-DF2 put the 7 from the gas 0.56 eV (77%) too low, the 5 splittings on the surface 0.29 eV (31%) too low and the 3 recombinations 0.28 eV (22%) too high. In rev-vdW-DF2, 29 differences between them of over 0.2 eV (0.87 on average) were 58% off, and 86% had the right sign. So rev-vdW-DF2 missed our pass mark (0.2 eV and 25%, with differences under 50% off and 85% right in sign). RPBE met it. Trends between faces are barely tested. No measured case had a halogen, a precursor or a large ligand, or was on Mo or a silicide.", "In all 26 whole reactions that were checked against tabulated enthalpies (of metal halides, carbonyls and RuO₄), all four methods put the way from the gaseous precursor to the film too far uphill, by a mean 1.6 to 1.9 eV a molecule (47% to 57% of the mean size). Their spread doesn't show this error, and how it's shared among the steps is unknown.", "That check is of clean faces. Among spectators only two values were checked, water's binding among O on Ru and CO's barrier to burning among O on Rh (with 0.44 of a layer, against the measured 0.5), and the mean absolute error was 0.18 eV (20% of the mean size) in rev-vdW-DF2, 0.33 (37%) in r²SCAN+rVV10, 0.18 (21%) in optB88-vdW and 0.27 (30%) in RPBE. These are too few for a pass.", "A lower arrangement may exist. A fragment that is no step's reactant has seldom had such a start.", "Of 161 random states and tops on covered faces, a search twice as long from another seed found one lower by over 0.1 eV for 29 (18%), by 1.12 eV at most, and only a higher one for 25. It found one for 1 of the 2 that had none.", "In 14 random cases with no spin in the narrower cells, VASP's r²SCAN+rVV10 gave the saddles' heights over their two ends within 0.008 eV of this program's on average (1.0% of their mean size), and 0.04 eV at worst."], "outcome": "The top is a saddle that was converged on DFT's forces, with a negative curvature along its mode. DFT relaxations from its two sides gave the structures before and after it. Those could stop at 0.05 eV/Å, so either may be a shelf and no true minimum. It's the highest point of a path of several stages, not all of which DFT followed. The reactants are still whole on both sides of this saddle, so it only changes how they're bound. A further search went on from there towards the products, and its top lies 1.12 eV lower in rev-vdW-DF2, though that is no converged saddle.", "top_above_the_reactants_eV": {"covered": {"rev-vdW-DF2": 1.06, "r²SCAN+rVV10": 1.1, "optB88-vdW": 1.14, "RPBE": 1.16, "range": "0.10 eV, 9% of their mean size (0.08 eV without RPBE)"}, "clean": {"r²SCAN+rVV10": 0.6, "optB88-vdW": 0.54, "RPBE": 0.68}}, "top_above_the_free_molecule_eV": {"covered": {"rev-vdW-DF2": -1.2, "r²SCAN+rVV10": -1.57, "optB88-vdW": -1.02, "RPBE": 1.47, "range": "3.04 eV, 231% of their mean size (0.55 eV without RPBE)", "signs": "differ, but only by RPBE's"}, "clean": {"rev-vdW-DF2": -2.25, "r²SCAN+rVV10": -2.71, "optB88-vdW": -2.11, "RPBE": 0.33}}, "rise_of_the_top_from_the_clean_face_eV": {"r²SCAN+rVV10": 1.14, "optB88-vdW": 1.09, "RPBE": 1.14, "signs": "agree"}, "entrance": "PET-MAD pressed the molecule through the layer onto the slab and lifted it off in several ways, and DFT relaxed only the highest point of the lowest one or two, with the height of its centre held and springs that keep its bonds from stretching far, which can raise it. A point whose layer then moved by over 0.8 Å is passed over, so the easiest way in may be lower. It lay 3.8 Å from the slab, and at -0.27 eV against the free molecule in rev-vdW-DF2. So no clear barrier over the gas was seen, but the potential may hide one further in.", "rates": {"about": "By transition-state theory, at kT/h over the highest in free energy of the top and the two sides, with no tunnelling, diffusion or count of equivalent paths. Where two fragments meet, a constant is per site, and is to be multiplied by both coverages. The adsorbate's atoms vibrate harmonically on a rigid slab, with imaginary modes and those under 50 cm⁻¹ raised to that, which understates the entropy of what is loosely bound. They leave out the layer's own vibrations and the entropy of its arrangements. The products apart have no energy here, so no rise to them is counted.", "°C": [200, 300, 400], "forward": {"rev-vdW-DF2_zero_point_change_to_the_top_eV": -0.07, "rev-vdW-DF2_prefactor_over_the_top_at_300_°C_per_s": "2.5e+12", "log10_rate_constant_per_s": {"rev-vdW-DF2": [1.8, 3.7, 5.0], "r²SCAN+rVV10": [1.4, 3.3, 4.7], "optB88-vdW": [1.0, 3.0, 4.4], "RPBE": [0.8, 2.8, 4.3], "range": [1.0, 0.9, 0.7], "range_without_RPBE": [0.8, 0.7, 0.6]}}, "from_the_gas": {"about": "Of an ideal gas that is trapped at every collision, and then either leaves or takes this step, on 15 sites a nm². It assumes a free way to where the path begins, which may be a ready hole in the layer, so the real chance may be orders of magnitude lower.", "collisions_per_site_and_s_at_10_Pa": [5100.0, 4600.0, 4300.0], "log10_chance_per_collision_if_the_way_in_is_free": {"rev-vdW-DF2": [0.0, 0.0, 0.0], "r²SCAN+rVV10": [0.0, 0.0, 0.0], "optB88-vdW": [0.0, 0.0, 0.0], "RPBE": [-22.3, -19.5, -17.6], "range": [22.3, 19.5, 17.6], "range_without_RPBE": [0.0, 0.0, 0.0]}}}, "in_rev-vdW-DF2": {"apart": {"Ru(C2H5)Cp(CO)2*": "Ru to 3 Ru; C to 3 Ru; O to 1 Ru; C to 1 Ru"}, "along_the_path": {"before": {"eV_against_the_top_on_the_structures_mesh": -0.47, "parting_Ru1–C11_Å": 2.24, "bonded": "Ru to 3 Ru; C to 3 Ru; O to 1 Ru (×2); C to 2 Ru"}, "top": {"eV_against_the_top_on_the_structures_mesh": 0.0, "parting_Ru1–C11_Å": 2.22, "bonded": "Ru to 3 Ru; C to 1 Ru; C to 2 Ru; O to 1 Ru (×2); C to 3 Ru"}, "after": {"eV_against_the_top_on_the_structures_mesh": -0.44, "parting_Ru1–C11_Å": 2.38, "bonded": "Ru to 4 Ru; C to 1 Ru (×2); C to 3 Ru (×3); H to 1 Ru; O to 1 Ru (×2)"}}, "at_the_top": {"bonds_to_the_slab_Å": {"Ru1–Ru(s)": [2.67, 2.68, 3.02], "C17–Ru(s)": [2.29], "C19–Ru(s)": [2.08, 2.33], "O20–Ru(s)": [2.2], "C21–Ru(s)": [2.14, 2.25, 2.26], "O22–Ru(s)": [2.18]}, "own_bonds_Å": {"Ru1–C2": 2.21, "C2–C5": 1.52, "Ru1–C11": 2.22, "C9–C11": 1.41, "Ru1–C13": 2.25, "C11–C13": 1.45, "C13–C15": 1.42, "C9–C17": 1.46, "C15–C17": 1.45, "Ru1–C19": 1.96, "C19–O20": 1.24, "Ru1–C21": 2.0, "C21–O22": 1.25}, "bader_charge_e": -0.77, "bader_charges_e": {"Ru1": 0.65, "C2": -0.11, "C5": 0.03, "C9": -0.08, "C11": -0.12, "C13": -0.12, "C15": -0.06, "C17": -0.14, "C19": 0.47, "O20": -1.07, "C21": 0.41, "O22": -1.05}, "work_function_eV": {"the_layer_alone": 5.69, "with_it": 4.98}, "wavenumbers_cm-1": "28i 50 71 79 91 108 130 136 160 170 185 192 235 251 269 294 311 324 334 371 408 432 442 458 548 563 574 675 702 761 776 798 801 870 882 934 952 963 974 1013 1032 1044 1074 1170 1220 1228 1283 1329 1354 1380 1384 1410 1430 1443 1448 1476 2920 2928 2964 2978 3006 3030 3085 3119 3141 3167", "to_the_nearest_spectators_Å": ["H16–O(l) 2.59", "H16–O(l) 3.21", "H10–O(l) 3.45"]}}, "notes": ["On the clean face, the reactants are still whole on both sides of the saddle, so it only changes how they're bound.", "In RPBE the reactant lies above the free molecule at this structure, so barriers and rates from that state mean little there."], "run_times": ["a search for a fragment's layers with the learned potential PET-MAD (137 atoms): 3,325 s on 16 vCPUs (AMD EPYC).", "anneals by molecular dynamics, and relaxations with a learned potential, and not DFT (108 atoms): 91 s on one shared H100.", "relaxations with a learned potential, and not DFT (108 atoms): 1 s on one shared H100.", "rev-vdW-DF2 relaxation of a slab in our DFT code, 4 runs (108 atoms): 76 to 169 s each on 16 vCPUs (AMD EPYC).", "rev-vdW-DF2 single point on a slab in our DFT code, with a search for lower electronic states, 4 runs (108 to 130 atoms): 48 to 1,934 s each on 16 vCPUs (AMD EPYC, Intel Xeon).", "a search for a fragment's poses with the learned potential PET-MAD (122 atoms): 853 s on 16 vCPUs (AMD EPYC).", "a search for a step's saddles with the learned potential PET-MAD, 4 runs (122 to 130 atoms): 2,465 to 6,606 s each on 16 vCPUs (AMD EPYC).", "a search for a fragment's poses among spectators with the learned potential PET-MAD (130 atoms): 1,267 s on 16 vCPUs (AMD EPYC).", "rev-vdW-DF2 search for a saddle and its ends in our DFT code, with the learned potential PET-MAD choosing the steps, 2 runs (130 atoms): 3,738 to 6,395 s each on 16 vCPUs (AMD EPYC).", "r²SCAN+rVV10 single point on a slab in our DFT code, with a search for lower electronic states, 2 runs (108 to 130 atoms): 403 to 549 s each on 16 vCPUs (AMD EPYC).", "optB88-vdW single point on a slab in our DFT code, with a search for lower electronic states, 2 runs (108 to 130 atoms): 111 to 392 s each on 16 vCPUs (AMD EPYC, Intel Xeon).", "RPBE single point on a slab in our DFT code, with a search for lower electronic states, 2 runs (108 to 130 atoms): 74 to 215 s each on 16 vCPUs (AMD EPYC, Intel Xeon).", "rev-vdW-DF2 force constants of an adsorbate by finite differences in our DFT code, 4 runs (130 atoms): 1,293 to 2,597 s each on 16 vCPUs (AMD EPYC, Intel Xeon)."]}